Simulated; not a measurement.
{"formula": "Ag2PbAuCl6", "space_group": "P-1", "property": "electric field gradients and quadrupole couplings", "method": {"name": "r²SCAN+rVV10", "program": "dft", "known_error": "These runs use the DFT code's usual PAW data, as the ground state did."}, "notes": ["The gradients are for atoms at rest. Vzz is the tensor's principal value of largest size. A coupling is the size of eQVzz/h, for the isotope's tabulated quadrupole moment Q (Stone, IAEA, INDC(NDS)-0833, 2021). A site's number counts its element's sites in the structure's order.", "Spin–orbit coupling is left out, which can move the gradients at and beside Pb and Au. In our tests it moved some heavy elements' by next to nothing, and Bi's in Bi₂Se₃ by over half.", "We haven't compared a gradient at Pb with measurement, so the known error doesn't cover it.", "The gradients are those of the magnetic state, whose order, uneven filling of the orbitals or slight distortion can give a site a gradient or an asymmetry that the structure's symmetry forbids. Where it makes a site's atoms differ, the largest is given. An NQR line leaves out the hyperfine field of that order, which would split it.", "The remaining notes are on the crystal's structure and ground state.", "Without a U, the gap in r²SCAN+rVV10 of a compound with moments on an open d shell can be several times too narrow.", "r²SCAN+rVV10 can choose the wrong magnetic order, or give one to a crystal that really has none."], "caution": "Some of these results are doubtful; see the notes after them.", "values": {"sites": {"Ag": {"Vzz_1e21_V_per_m2": -6.8, "asymmetry": 0.68}, "Pb": {"Vzz_1e21_V_per_m2": -15.2, "asymmetry": 0.25}, "Au": {"Vzz_1e21_V_per_m2": 3.75, "asymmetry": 1.0, "isotope": "197Au", "quadrupole_coupling_size_MHz": 49.6, "highest_NQR_line_MHz": 28.6}, "Cl1": {"Vzz_1e21_V_per_m2": -4.93, "asymmetry": 0.42, "isotope": "35Cl", "quadrupole_coupling_size_MHz": 9.73, "highest_NQR_line_MHz": 5.01}, "Cl2": {"Vzz_1e21_V_per_m2": 14.1, "asymmetry": 0.89, "isotope": "35Cl", "quadrupole_coupling_size_MHz": 27.9, "highest_NQR_line_MHz": 15.7}, "Cl3": {"Vzz_1e21_V_per_m2": 14.8, "asymmetry": 0.62, "isotope": "35Cl", "quadrupole_coupling_size_MHz": 29.3, "highest_NQR_line_MHz": 15.6}}}, "structure": {"cell": {"a": 6.55, "b": 7.093, "c": 6.776, "alpha": 110.74, "beta": 115.49, "gamma": 90.6}, "sites": [["Ag", "2i", 0.1962, 0.551, 0.4106], ["Pb", "1a", 0, 0, 0], ["Au", "1e", 0.5, 0.5, 0], ["Cl", "2i", 0.0967, 0.2354, 0.4778], ["Cl", "2i", 0.2663, 0.7109, 0.1586], ["Cl", "2i", 0.4372, 0.2532, 0.1506]], "relaxed_in": "r²SCAN+rVV10", "starting_structure": "a calculated one from the Alexandria database"}, "ground_state": {"method": "r²SCAN+rVV10", "program": "dft", "energy_above_hull_meV_per_atom": 93, "magnetic_order": "antiferromagnetic"}, "notes_on_the_results": {"notes": ["By Löwdin's projections in the DFT code, Au's d orbitals hold 9.48 electrons, and dxy + dx²−y² − (dxz + dyz)/2 − dz² is −0.27, with z along the axis of Vzz. These counts move charge from anions to cations, so they compare only between sites with like neighbours, and to about 0.03 electron. A positive imbalance makes Vzz more positive, but uneven p orbitals, which aren't counted, often outweigh it.", "The gradient at Au is less sure than the known error says. Those of linear gold(I) were 11 to 38% too small, and those of square-planar gold(III) up to 1.9 mm/s off, most of all where the measured one is near zero.", "Where the asymmetry is near 1, Vzz's sign and axis say little."]}, "run_times": {"this_property": ["r²SCAN+rVV10 single point with electric field gradients (20 atoms, 90 k-points, spin-polarised): 75 s on 16 vCPUs (Intel Xeon).", "r²SCAN+rVV10 single point (20 atoms, 90 k-points, spin-polarised): 80 s on 16 vCPUs (Intel Xeon).", "Together these used 41 vCPU-minutes."]}}